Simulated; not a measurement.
{"material": "amorphous As₂₉Se₅₃Te₁₈", "nominal_atomic_percent": {"As": 29.0, "Se": 53.0, "Te": 18.0}, "how_its_cells_were_made": "A learned potential (a NEP) cooled 6 melts of about 100 atoms (starting temperature 1200 K) at 0.7 K/ps, under 0.3 GPa, and another, PET-MAD, annealed them. VASP, in r²SCAN+rVV10 without spin, then relaxed each glass's atoms and volume at 0 K. The melts were cooled under a load, which was chosen to bring six trial glasses near their measured densities. So fast a quench leaves more disorder than a real glass has, and the composition may really crystallise or unmix.", "cell": "Number 5 of 6. One cell's values scatter about the glass's.", "atoms_in_the_cell": {"As": 28, "Se": 52, "Te": 18}, "structure": {"method": "A learned potential's quench, last relaxed in r²SCAN+rVV10 by our DFT code.", "cubic_cell_side_angstrom": 14.421, "positions_angstrom": {"As": [[12.7, 0.89, 7.15], [10.43, 10.9, 4.85], [11.14, 7.38, 13.14], [2.51, 0.83, 11.25], [14.1, 4.45, 1.23], [3.21, 12.53, 13.27], [1.2, 6.23, 9.44], [3.54, 10.56, 6.36], [1.03, 11.31, 0.83], [10.65, 11.95, 10.21], [0.63, 8.11, 13.1], [9.03, 10.22, 1.39], [3.24, 4.47, 14.17], [7.64, 5.95, 5.55], [1.13, 11.02, 10.93], [6.9, 8.96, 8.52], [13.19, 5.33, 4.64], [9.67, 0.53, 9.59], [1.82, 3.82, 5.72], [10.39, 13.56, 2.47], [9.48, 12.99, 13.56], [7.21, 13.56, 3.1], [1.87, 11.85, 4.18], [6.87, 4.8, 13.89], [11.55, 9.64, 7.99], [0.53, 12.3, 6.29], [5.22, 5.45, 11.01], [1.19, 3.69, 9.25]], "Se": [[5.87, 3.43, 12.18], [0.3, 0.29, 5.98], [9.6, 5.38, 6.67], [13.08, 3.15, 7.05], [0.74, 6.0, 5.93], [9.71, 10.93, 7.18], [5.26, 13.18, 9.13], [3.36, 11.91, 1.18], [0.87, 13.08, 13.54], [2.91, 2.14, 0.4], [13.31, 6.41, 13.23], [8.59, 14.37, 7.63], [13.59, 6.96, 2.84], [1.29, 0.39, 9.23], [7.61, 2.97, 2.82], [13.31, 6.77, 9.55], [6.4, 6.84, 12.61], [7.52, 11.16, 3.03], [10.39, 9.54, 10.2], [11.48, 12.35, 12.42], [2.61, 12.42, 7.57], [2.47, 3.28, 11.23], [2.1, 6.86, 11.65], [8.28, 10.88, 13.62], [11.37, 7.75, 2.53], [9.26, 2.87, 9.54], [1.79, 5.63, 1.29], [9.52, 2.23, 4.08], [6.78, 5.1, 9.15], [14.03, 3.39, 3.43], [6.15, 14.07, 0.99], [9.97, 5.51, 14.11], [8.09, 8.12, 4.68], [0.92, 9.53, 8.93], [1.29, 9.5, 3.67], [11.48, 7.9, 6.2], [0.0, 12.38, 2.74], [12.57, 9.79, 5.27], [2.78, 8.74, 7.8], [11.03, 13.22, 4.78], [5.12, 4.86, 1.17], [4.8, 8.91, 2.45], [3.09, 3.86, 7.78], [12.88, 12.15, 9.18], [3.78, 4.29, 4.38], [5.21, 13.14, 4.44], [13.75, 9.69, 11.84], [11.11, 11.41, 1.63], [2.95, 10.26, 12.34], [12.38, 0.3, 1.71], [5.31, 9.43, 10.25], [4.65, 0.83, 10.08]], "Te": [[6.15, 10.74, 6.76], [10.9, 1.95, 12.62], [11.38, 2.49, 0.85], [7.65, 1.71, 0.58], [13.2, 3.18, 11.64], [5.68, 6.75, 7.55], [10.0, 5.66, 2.36], [9.83, 6.14, 11.12], [6.77, 7.34, 2.6], [8.99, 2.58, 6.6], [6.5, 11.67, 10.87], [3.83, 1.86, 3.74], [0.38, 2.09, 0.08], [5.33, 0.8, 5.86], [13.28, 0.25, 10.01], [3.16, 7.91, 4.19], [11.69, 4.68, 9.56], [8.03, 14.39, 11.85]]}}, "density": {"method": "The volume that VASP's r²SCAN+rVV10 gave after the learned potential's quench.", "known_error": "It was about 4% under the measured density in 32 chalcogenide glasses and films.", "g_per_cm3": 4.71}, "thermal_conductivity": {"method": "Calculated by the harmonic theory of Allen and Feldman, in r²SCAN+rVV10 without spin, by our plane-wave PAW DFT code. That relaxed the cell's atoms again at its volume, to 0.003 eV/Å, and found its force constants by perturbation theory, at 300 eV and Γ. They were interpolated to 4×4×4 wavevectors, with the long-ranged forces of the Born charges. A mode's diffusivity sums its couplings to the others by the heat flux, and we gave that sum's delta function a Gaussian's standard deviation of 0.34 meV, which is four spacings of the lower half of the modes. The modes have Bose–Einstein statistics, and the structure is frozen at every temperature. Anharmonicity, the long free paths of sound waves, any electrons' heat and a film's interfaces are left out.", "known_error": "It usually reads low, and it failed its check on changes. For about 35 chalcogenide glasses and films at room temperature, it gave a median of about 0.75 of the measured value, and 0.6 to 1.15 for eight in ten. Most bulk selenides read about 0.7, as did Ge₂Sb₂Te₅, the best-measured film, while one laboratory's films and two Te-rich glasses mostly read high. It followed the changes among bulk Ge–Ga–Se glasses, but among like tellurides it did worse than assuming none. Other temperatures are unchecked, and many such glasses soften or crystallise below 600 K.", "cautions": ["Some of these results are doubtful; see the notes after them."], "at_300_k_w_per_m_k": 0.149, "along_x_y_and_z_at_300_k_w_per_m_k": [0.131, 0.153, 0.163], "by_temperature_w_per_m_k": {"100 K": 0.138, "150 K": 0.144, "200 K": 0.147, "250 K": 0.148, "300 K": 0.149, "400 K": 0.15, "500 K": 0.15, "600 K": 0.15}, "notes_on_the_results": {"cautions": ["In this cell, some interpolated modes away from Γ are imaginary, and are left out."]}}, "dielectric_response": {"method": "Perturbation theory in r²SCAN+rVV10 by our DFT code, on one shifted k-point, with the ions' part from the harmonic modes at Γ. One soft mode can dominate that part in a cell.", "known_error": "These weren't checked against measurements, and defect levels in a quenched cell's gap can inflate them. In 99 chalcogenide cells the electronic constant was a median 6% above that of a method in VASP, and the static one 9%. In this cell, the program warned that the k-points may be too few for this response.", "electronic_dielectric_constant": 10.5, "static_dielectric_constant": 19.9, "mean_born_charges_e": {"As": 1.75, "Se": -1.12, "Te": 0.53}}, "run_times": ["r²SCAN+rVV10 relaxation, perturbation theory with a field and Allen–Feldman sums in our DFT code (98 atoms): 1,112 s on 16 vCPUs (AMD EPYC)."]}